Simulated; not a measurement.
{"formula": "BaGa(BO3)F2", "space_group": "P6_3/m", "property": "spin–orbit splittings at the band edges", "method": {"name": "r²SCAN with spin–orbit coupling", "program": "dft", "known_error": "In our tests on 11 semiconductors with no atom heavier than tellurium, r²SCAN's split-off energies were typically 5% under the measured ones (in Carrier and Wei, arXiv:cond-mat/0403409), while its gaps are usually too narrow, and its spin splittings have had only one test against measurement (Sakano et al., arXiv:1205.3005)."}, "notes": ["The bands, and so the gap, were made self-consistent with spin–orbit coupling, with no atom moved.", "The crystal has an inversion, which with time reversal keeps every level twofold, so no band's spins are split.", "Coordinates of k are in the reciprocal axes of the conventional cell.", "The remaining notes are on the crystal's structure and ground state.", "The gap in r²SCAN is typically 20 to 30% too narrow, by our tests."], "values": {"r²SCAN_gap_without_the_coupling_eV": 6.02, "r²SCAN_gap_with_the_coupling_eV": 6.02, "valence_top_at": "near k = (0.33, 0.33, 0.29)", "conduction_bottom_at": "Γ", "valence_spin_splitting_meV": 0, "valence_spin_splitting_coefficient_α_eV_Å": 0, "conduction_spin_splitting_meV": 0, "conduction_spin_splitting_coefficient_α_eV_Å": 0}, "structure": {"cell": {"a": 4.894, "c": 9.577}, "sites": [["Ba", "2b", 0, 0, 0], ["Ga", "2c", "1/3", "2/3", 0.25], ["B", "2d", "2/3", "1/3", 0.25], ["O", "6h", 0.3753, 0.0651, 0.25], ["F", "4f", "1/3", "2/3", 0.0457]], "relaxed_in": "r²SCAN", "starting_structure": "a measured one from the Crystallography Open Database"}, "ground_state": {"method": "r²SCAN", "program": "dft", "energy_above_hull_meV_per_atom": 0, "magnetic_order": "none"}, "notes_on_the_results": {"notes": ["Without the coupling, neither edge is a threefold level that lies clear of the other bands, so no split-off energy is given."]}, "run_times": {"this_property": ["r²SCAN+SOC single point with band energies (16 atoms, 75 k-points, with a search for the band edges): 59 s on 16 vCPUs (AMD EPYC)."]}}